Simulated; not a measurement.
{"formula": "Mg2OsH6", "space_group": "Fm-3m", "property": "dielectric response", "method": {"name": "r²SCAN perturbation theory, at 0 K", "program": "dft"}, "notes": ["The indices and the reflectance, at normal incidence, hold well below the gap and above the vibrations, and the polarisability is by Clausius and Mossotti's relation.", "Tensors have x along a and y in the plane of a and b, and a Born tensor is that of the atom at its site's listed position, with a row for each direction of the field.", "The listed frequencies are harmonic, at Γ and transverse, with each degenerate set given once, and a negative one is imaginary. Stability away from Γ wasn't calculated.", "The values leave out spin–orbit coupling.", "The remaining notes are on the crystal's structure and ground state.", "The gap in r²SCAN is typically 20 to 30% too narrow, by our tests.", "With spin–orbit coupling a gap in r²SCAN is usually too narrow, so it needn't be nearer the real one than the gap without."], "caution": "Some of these results are doubtful; see the notes after them.", "values": {"static_permittivity": null, "electronic_permittivity": 4.68, "ionic_permittivity": null, "refractive_index": 2.16, "principal_refractive_indices": [2.163, 2.163, 2.163], "birefringence": 0.0, "reflectance_below_the_gap": 0.135, "electronic_polarisability_Å3_per_formula_unit": 9.64, "static_permittivity_tensor": null, "electronic_permittivity_tensor": [[4.68, 0, 0], [0, 4.68, 0], [0, 0, 4.68]], "born_charges_e": [{"site": "Mg", "mean": 2.15}, {"site": "Os", "mean": -3.65}, {"site": "H", "mean": -0.11, "tensor": [[-0.72, 0, 0], [0, 0.2, 0], [0, 0, 0.2]]}], "infrared_active_frequencies_cm-1": [171, 844, 1889], "permittivity_that_each_adds": null, "other_optical_frequencies_cm-1": [-116, 217, 763, 816, 2089, 2151], "highest_polar_longitudinal_frequency_cm-1": 1927}, "structure": {"cell": {"a": 6.644}, "sites": [["Mg", "8c", 0.25, 0.25, 0.25], ["Os", "4a", 0, 0, 0], ["H", "24e", 0.2534, 0, 0]], "relaxed_in": "r²SCAN", "starting_structure": "a calculated one from the Materials Project"}, "ground_state": {"method": "r²SCAN", "program": "dft", "energy_above_hull_meV_per_atom": 0, "magnetic_order": "none"}, "notes_on_the_results": {"notes": ["The static permittivity is too unsure to count as a result. A vibration at Γ is imaginary, at 116i cm⁻¹, so in r²SCAN the crystal would distort, unless zero-point motion or heat holds it. The ions' response holds only at a minimum. Moving the atoms along the vibration at 116i cm⁻¹ would lower the space group to I4/m, R-3 or C2/m, or further, depending on how its components are combined. As calculated, the static permittivity would be 16.4.", "The lowest optical vibration's kinetic energy is 100% H, and the highest one's 100% H.", "The structure's symmetry forbids piezoelectricity."], "on_the_method": {"known_error": "In our tests against measurements, in r²SCAN, electronic permittivities under 5, in transition metals' compounds, were typically 10% off (4 crystals)."}}, "run_times": {"this_property": ["r²SCAN DFPT Γ-point phonons, permittivity and Born charges with their ground state (9 atoms, 5×5×5 k-mesh, further k-points of its own for the field's response): 17 s on 4 vCPUs (AMD EPYC)."]}}